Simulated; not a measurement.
{"formula": "Cu2SiS3", "space_group": "Cmc2_1", "property": "band gap", "method": {"name": "HSE06, without phonons or spin–orbit coupling, but for the values that name the coupling", "program": "dft", "known_error": "In our tests on 80 compounds of Cu or Ag, HSE06 missed the measured gap by 0.35 eV on average, and was usually too narrow."}, "notes": ["HSE06's band edges were sought on its k-mesh, at points where the ground state's bands lie at or near their edges, and where its own levels pointed to a narrower gap. So a place that symmetry doesn't fix is usually taken from those bands, and is only rough.", "Coordinates of k are in the reciprocal axes of the conventional cell."], "structure": {"cell": {"a": 10.91, "b": 6.352, "c": 6.043}, "sites": [["Cu", "8b", 0.1614, 0.1637, 0], ["Si", "4a", 0, 0.3309, 0.4711], ["S", "4a", 0, 0.3449, 0.8428], ["S", "8b", 0.1616, 0.1771, 0.3749]], "relaxed_in": "r²SCAN", "starting_structure": "a calculated one from the Materials Project"}, "values": {"band_gap_eV": 2.39, "gap_type": "indirect", "valence_top_at": "near k = (1, 0.29, 0.04)", "conduction_bottom_at": "near k = (1, 0.31, 0.3)", "least_direct_gap_eV": 2.63, "least_direct_gap_at": "near k = (1, 0.29, 0.21)", "band_gap_with_spin_orbit_eV": 2.37}, "measured": ["Measured on Cu2SiS3 (phase not stated): band gap 2.56 eV.", "Measured on Cu2SiS3 (Cc): band gap 2.56 eV (powder)."], "ground_state": {"method": "r²SCAN", "program": "dft", "energy_above_hull_meV_per_atom": 8, "band_gap_eV": 1.54, "magnetic_order": "none"}, "notes_on_the_results": {"notes": ["At their nearest, the two edges' k-points lie 0.27 Å⁻¹ apart.", "The gap with spin–orbit coupling is HSE06's, less the 0.02 eV that the coupling takes from the gap in r²SCAN on this structure."]}, "run_times": {"this_property": ["HSE06 single point with band energies (12 atoms, 60 k-points, bands at 3 k-points): 1.7 min on 16 vCPUs (AMD EPYC).", "r²SCAN+SOC single point with band energies (12 atoms, 48 k-points, with a search for the band edges): 2.1 min on 16 vCPUs (AMD EPYC).", "Together these used 61 vCPU-minutes.", "Of these, the runs added for a study of the band edges with spin–orbit coupling used 33 vCPU-minutes."]}}